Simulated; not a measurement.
{"material": "amorphous Al₀.₇La₀.₃O₁.₅ on Si", "family": "amorphous insulators on silicon, germanium and other cubic channels", "design": {"channel": "Si", "host": "Al", "guest": "La", "share": 0.3, "nitrogen": 0}, "what": "one periodic stack of amorphous Al₀.₇La₀.₃O₁.₅ and Si(001), with two interfaces", "formula": "Al35La15O91Si88", "method": "A stack is periodic, with two abrupt interfaces on Si(001), and has no native oxide, interlayer, hydrogen or fixed charge. The insulator has just enough extra anions to take the electrons of the faces' cut bonds. The insulator was melted and quenched between the faces by the learned potential PET-MAD, with every mass set to 25 u, under restraints that keep the channel whole, its back bonds free of anions, the anions apart and the film unpolarised. Then r²SCAN relaxed it for up to about eight steps at one k-point, with the channel's inner planes held, and lined up the two sides by the potentials at their atoms. The insulator's edges are medians over 6 cells of the glass alone, which PET-MAD quenched and r²SCAN relaxed. They are from PBE0 with 1/ε∞ of exact exchange, in one snapshot of PET-MAD's zero-point and 300 K vibrations. The channel's edges are HSE06's at r²SCAN's lattice, with the valence edge raised as spin–orbit coupling raises r²SCAN's. The code is our DFT code, but for the channel's lattice and spin–orbit shift and the glass's ε∞, which are VASP's.", "check_against_measurements": {"summary": "This method failed its check, against internal photoemission from one group on 12 channels and photoemission from seven groups on silicon. Between channels, a change in the insulator's conduction edge over the channel's valence edge was 0.68 eV off (root mean square), where 0.5 was allowed and predicting no change gives 0.70. A change of insulator was 0.69 eV off for electrons, against 0.64, and 0.87 for holes, against 0.92. Without silica, both were about twice as far off as predicting no change. Against internal photoemission, the conduction edges of insulators other than silica lay 0.5 eV too low on silicon, on average, and 0.5 eV too high on germanium. Barriers for holes were 0.7 eV too high on average, and Al₂O₃'s and HfO₂'s on silicon 0.9 to 2.3 eV too high. Nine of the alloy channels weren't compared, SiGe among them. The channel's gap, which the barrier for electrons subtracts, is unchecked, as are the density, the permittivity and the bonds.", "properties": {}}, "caveats": ["The potential feels no long-range field, and it sets where the ions near the interface end up, and so the interface's dipole. Melting eight pairs again in r²SCAN moved their mean barriers by up to 0.7 eV, and the standard errors leave that out.", "A stack has a gap if r²SCAN gives it over 0.3 eV at its one k-point. The others are averaged in, and the mean is unsound if they are the majority.", "By our own rule, a cell is partly crystallised if its cations' strongest Bragg peak is over half a perfect crystal's. Glassy ones have 0.15 to 0.4 of it, and some lie between.", "The hybrid's gaps of these glasses can miss those of real films by about 2 eV either way. Silica's is 9.9 eV against a measured 8.9 (Afanas'ev and Stesmans, 2000)."], "why_null": "On silicon, melts by this potential put the conduction edges of Al₂O₃, AlN and ZrO₂ 0.9 to 1.7 eV below those from internal photoemission, so such melts' barriers are left null where the cations are mostly Al or mostly Zr.", "against_photoemission": "This very pair wasn't compared. In the check's AlLaO₃ on Si, the insulator's conduction edge over the channel's valence edge is within 0.1 eV of one group's measured value, and the barrier for holes is 0.36 eV above what follows from that group's gap of the insulator. This design may miss by another amount.", "this_stack": {"electron_barrier_ev": null, "hole_barrier_ev": null, "r2scan_gap_at_one_k_point_ev": 1.202}, "mean_of_all_stacks": {"electron_barrier_ev": null, "hole_barrier_ev": null, "percent_with_a_gap": 100.0}, "partly_crystallised": false, "strongest_bragg_peak_of_the_cations": 0.235, "mean_atom_of_the_channel_faces": {"bonds_to_insulator_anions": 2.0, "bonds_to_insulator_cations": 0.0, "bonds_along_the_face": 0.0, "share_with_under_four_bonds": 0.0}, "largest_force_left_ev_angstrom": 0.075, "quench_ps": 14.1, "structure_from_learned_potential": {"lattice_angstrom": [[10.88, 0.0, 0.0], [0.0, 10.88, 0.0], [0.0, 0.0, 32.052]], "sites_fractional": [["Si", 0.9812, 0.9788, 0.4272], ["Si", 0.2662, 0.2815, 0.424], ["Si", 0.0146, 0.517, 0.4191], ["Si", 0.2143, 0.7304, 0.424], ["Si", 0.5232, 0.0177, 0.4297], ["Si", 0.7275, 0.2366, 0.4283], ["Si", 0.4735, 0.4861, 0.4244], ["Si", 0.7618, 0.7782, 0.4254], ["Si", 0.1287, 0.3799, 0.3787], ["Si", 0.3716, 0.1235, 0.3875], ["Si", 0.1177, 0.8758, 0.3815], ["Si", 0.3664, 0.6276, 0.3829], ["Si", 0.6219, 0.3778, 0.3845], ["Si", 0.876, 0.1297, 0.3864], ["Si", 0.6217, 0.8794, 0.3824], ["Si", 0.8661, 0.6285, 0.3828], ["Si", 0.9991, 0.249, 0.3406], ["Si", 0.2504, 0.0, 0.3417], ["Si", 0.9953, 0.7494, 0.3392], ["Si", 0.2524, 0.5036, 0.3375], ["Si", 0.4991, 0.2471, 0.3417], ["Si", 0.7521, 0.0052, 0.3407], ["Si", 0.4972, 0.7502, 0.341], ["Si", 0.7467, 0.4991, 0.3406], ["Si", 0.125, 0.125, 0.297], ["Si", 0.375, 0.375, 0.297], ["Si", 0.125, 0.625, 0.297], ["Si", 0.375, 0.875, 0.297], ["Si", 0.625, 0.125, 0.297], ["Si", 0.875, 0.375, 0.297], ["Si", 0.625, 0.625, 0.297], ["Si", 0.875, 0.875, 0.297], ["Si", 0.0, 0.0, 0.2546], ["Si", 0.25, 0.25, 0.2546], ["Si", 0.0, 0.5, 0.2546], ["Si", 0.25, 0.75, 0.2546], ["Si", 0.5, 0.0, 0.2546], ["Si", 0.75, 0.25, 0.2546], ["Si", 0.5, 0.5, 0.2546], ["Si", 0.75, 0.75, 0.2546], ["Si", 0.125, 0.375, 0.2121], ["Si", 0.375, 0.125, 0.2121], ["Si", 0.125, 0.875, 0.2121], ["Si", 0.375, 0.625, 0.2121], ["Si", 0.625, 0.375, 0.2121], ["Si", 0.875, 0.125, 0.2121], ["Si", 0.625, 0.875, 0.2121], ["Si", 0.875, 0.625, 0.2121], ["Si", 0.0, 0.25, 0.1697], ["Si", 0.25, 0.0, 0.1697], ["Si", 0.0, 0.75, 0.1697], ["Si", 0.25, 0.5, 0.1697], ["Si", 0.5, 0.25, 0.1697], ["Si", 0.75, 0.0, 0.1697], ["Si", 0.5, 0.75, 0.1697], ["Si", 0.75, 0.5, 0.1697], ["Si", 0.125, 0.125, 0.1273], ["Si", 0.375, 0.375, 0.1273], ["Si", 0.125, 0.625, 0.1273], ["Si", 0.375, 0.875, 0.1273], ["Si", 0.625, 0.125, 0.1273], ["Si", 0.875, 0.375, 0.1273], ["Si", 0.625, 0.625, 0.1273], ["Si", 0.875, 0.875, 0.1273], ["Si", 0.999, 0.0021, 0.0839], ["Si", 0.2491, 0.2507, 0.0838], ["Si", 0.0014, 0.4983, 0.0852], ["Si", 0.2514, 0.7481, 0.0859], ["Si", 0.4971, 0.0033, 0.0877], ["Si", 0.749, 0.255, 0.0834], ["Si", 0.5063, 0.4967, 0.0826], ["Si", 0.7516, 0.7483, 0.084], ["Si", 0.1222, 0.3735, 0.0413], ["Si", 0.3817, 0.1275, 0.0432], ["Si", 0.1251, 0.8712, 0.0436], ["Si", 0.3809, 0.6277, 0.0433], ["Si", 0.6297, 0.3763, 0.0353], ["Si", 0.8802, 0.1352, 0.0417], ["Si", 0.6218, 0.8818, 0.0469], ["Si", 0.8818, 0.6233, 0.0414], ["Si", 0.985, 0.2709, 0.9938], ["Si", 0.2685, 0.9839, 0.0052], ["Si", 0.0314, 0.7216, 0.9989], ["Si", 0.2413, 0.5138, 0.0038], ["Si", 0.5265, 0.2158, 0.9967], ["Si", 0.7371, 0.0165, 0.0063], ["Si", 0.4808, 0.7818, 0.0036], ["Si", 0.784, 0.4872, 0.995], ["La", 0.9593, 0.0426, 0.8348], ["Al", 0.9576, 0.141, 0.7279], ["O", 0.8055, 0.9365, 0.9713], ["O", 0.597, 0.1667, 0.5403], ["Al", 0.7347, 0.3339, 0.8529], ["La", 0.9799, 0.9536, 0.5374], ["O", 0.3933, 0.5166, 0.6749], ["O", 0.4263, 0.9744, 0.5703], ["O", 0.3264, 0.588, 0.8039], ["Al", 0.8382, 0.9183, 0.7339], ["O", 0.2378, 0.0282, 0.8862], ["O", 0.2488, 0.0681, 0.6253], ["O", 0.6815, 0.383, 0.6214], ["O", 0.6786, 0.4437, 0.8184], ["O", 0.6126, 0.6662, 0.8835], ["O", 0.4214, 0.7457, 0.531], ["La", 0.264, 0.2638, 0.8126], ["Al", 0.9901, 0.0039, 0.6539], ["La", 0.4027, 0.9495, 0.6649], ["O", 0.2642, 0.7953, 0.4658], ["O", 0.4572, 0.7645, 0.6218], ["O", 0.3461, 0.1466, 0.7014], ["O", 0.3173, 0.592, 0.8923], ["Al", 0.8619, 0.9274, 0.9214], ["Al", 0.4862, 0.2434, 0.8999], ["O", 0.525, 0.978, 0.4842], ["Al", 0.4724, 0.2212, 0.7281], ["La", 0.5045, 0.514, 0.8562], ["O", 0.611, 0.3418, 0.8881], ["O", 0.9705, 0.4833, 0.586], ["O", 0.1988, 0.0238, 0.9626], ["O", 0.2006, 0.8973, 0.5494], ["O", 0.8649, 0.4787, 0.6747], ["La", 0.4671, 0.5362, 0.7483], ["La", 0.5772, 0.377, 0.556], ["O", 0.5565, 0.741, 0.9629], ["O", 0.8879, 0.5088, 0.7659], ["O", 0.2139, 0.9122, 0.7217], ["O", 0.8797, 0.3849, 0.8685], ["O", 0.585, 0.1234, 0.752], ["O", 0.1033, 0.4445, 0.9019], ["Al", 0.0355, 0.3503, 0.8639], ["Al", 0.2039, 0.2339, 0.5174], ["La", 0.0283, 0.6213, 0.6373], ["Al", 0.2614, 0.4493, 0.9114], ["O", 0.5781, 0.0336, 0.647], ["O", 0.8223, 0.2408, 0.5622], ["O", 0.0638, 0.1341, 0.681], ["O", 0.4374, 0.37, 0.6137], ["Al", 0.5039, 0.6126, 0.5141], ["O", 0.8768, 0.8709, 0.4355], ["O", 0.3552, 0.3392, 0.8807], ["Al", 0.7421, 0.5677, 0.7897], ["Al", 0.2684, 0.9575, 0.8391], ["O", 0.8695, 0.0266, 0.692], ["O", 0.1966, 0.3243, 0.6506], ["Al", 0.7305, 0.1683, 0.7688], ["La", 0.7238, 0.1517, 0.6383], ["O", 0.9703, 0.8334, 0.7435], ["O", 0.831, 0.666, 0.8272], ["O", 0.8854, 0.3816, 0.9806], ["Al", 0.4891, 0.8261, 0.5731], ["O", 0.6924, 0.7708, 0.4711], ["O", 0.1054, 0.399, 0.8162], ["O", 0.1107, 0.6248, 0.4387], ["O", 0.7944, 0.0369, 0.8872], ["O", 0.1099, 0.652, 0.7073], ["Al", 0.2201, 0.1744, 0.6674], ["Al", 0.2545, 0.5116, 0.5538], ["O", 0.0419, 0.2082, 0.9528], ["O", 0.924, 0.0565, 0.6086], ["O", 0.229, 0.5431, 0.6075], ["O", 0.6436, 0.8365, 0.5552], ["Al", 0.5415, 0.4122, 0.6539], ["O", 0.7583, 0.5711, 0.9525], ["O", 0.0012, 0.757, 0.9502], ["Al", 0.304, 0.4344, 0.6374], ["O", 0.4615, 0.2392, 0.953], ["O", 0.6353, 0.1139, 0.9875], ["O", 0.5615, 0.3036, 0.6921], ["O", 0.2981, 0.4471, 0.9637], ["O", 0.4572, 0.7466, 0.7091], ["O", 0.1201, 0.1339, 0.5518], ["O", 0.6758, 0.5054, 0.74], ["Al", 0.7513, 0.1698, 0.5199], ["O", 0.4074, 0.4992, 0.5374], ["O", 0.3647, 0.8725, 0.986], ["La", 0.9413, 0.603, 0.8943], ["Al", 0.2653, 0.6669, 0.8468], ["La", 0.0558, 0.6096, 0.7814], ["Al", 0.2608, 0.7759, 0.5192], ["Al", 0.6605, 0.0554, 0.8578], ["O", 0.5181, 0.1108, 0.8717], ["O", 0.0159, 0.9673, 0.907], ["O", 0.8494, 0.0529, 0.7676], ["O", 0.8853, 0.7461, 0.5388], ["O", 0.7327, 0.1863, 0.8247], ["O", 0.3227, 0.0416, 0.7946], ["O", 0.6956, 0.858, 0.7345], ["O", 0.6229, 0.1278, 0.433], ["La", 0.0124, 0.2804, 0.5938], ["Al", 0.0927, 0.812, 0.7081], ["O", 0.6057, 0.5669, 0.6589], ["O", 0.1042, 0.6767, 0.8521], ["O", 0.408, 0.3275, 0.7647], ["O", 0.5292, 0.5537, 0.4651], ["O", 0.9533, 0.4539, 0.4595], ["La", 0.5337, 0.8738, 0.7704], ["Al", 0.6695, 0.8978, 0.503], ["O", 0.1274, 0.9274, 0.8113], ["O", 0.0455, 0.8533, 0.6568], ["O", 0.3741, 0.3795, 0.4395], ["O", 0.3389, 0.1534, 0.5327], ["Al", 0.115, 0.1016, 0.9182], ["Al", 0.4751, 0.0719, 0.5285], ["Al", 0.4761, 0.662, 0.6631], ["O", 0.6426, 0.5909, 0.5442], ["O", 0.8325, 0.2634, 0.7335], ["Al", 0.1851, 0.0022, 0.7655], ["O", 0.7919, 0.787, 0.9024], ["O", 0.6583, 0.9088, 0.8319], ["O", 0.3255, 0.8154, 0.8541], ["O", 0.1697, 0.377, 0.5408], ["Al", 0.7472, 0.7053, 0.5639], ["O", 0.1942, 0.2354, 0.4646], ["O", 0.0766, 0.1944, 0.8688], ["Al", 0.8141, 0.4319, 0.7247], ["Al", 0.6772, 0.6993, 0.9321], ["La", 0.208, 0.8337, 0.9236], ["O", 0.7999, 0.6565, 0.6131], ["Al", 0.7512, 0.5252, 0.6388], ["O", 0.6071, 0.6762, 0.8], ["Al", 0.2582, 0.0404, 0.5697], ["La", 0.9817, 0.5593, 0.5181], ["O", 0.1467, 0.6253, 0.988], ["O", 0.7543, 0.2693, 0.4771], ["Al", 0.7004, 0.7533, 0.846], ["O", 0.1805, 0.6397, 0.5311], ["O", 0.0311, 0.0142, 0.4726], ["O", 0.7779, 0.013, 0.5111], ["O", 0.0846, 0.1322, 0.7642]]}, "structure_after_r2scan": {"lattice_angstrom": [[10.88, 0.0, 0.0], [0.0, 10.88, 0.0], [0.0, 0.0, 32.052]], "sites_fractional": [["Si", 0.9823, 0.9771, 0.4254], ["Si", 0.2675, 0.2776, 0.4222], ["Si", 0.0154, 0.5146, 0.4173], ["Si", 0.2148, 0.7269, 0.4228], ["Si", 0.5268, 0.0159, 0.4281], ["Si", 0.7294, 0.234, 0.428], ["Si", 0.4731, 0.4826, 0.4229], ["Si", 0.7654, 0.7754, 0.4237], ["Si", 0.1295, 0.3771, 0.3779], ["Si", 0.3727, 0.1201, 0.3866], ["Si", 0.1195, 0.8743, 0.3811], ["Si", 0.3669, 0.6255, 0.3824], ["Si", 0.624, 0.3762, 0.3846], ["Si", 0.876, 0.1283, 0.3861], ["Si", 0.6238, 0.8768, 0.3818], ["Si", 0.8675, 0.626, 0.3817], ["Si", 0.9984, 0.248, 0.34], ["Si", 0.2503, 0.9988, 0.3408], ["Si", 0.9958, 0.7492, 0.3387], ["Si", 0.2519, 0.5026, 0.337], ["Si", 0.5001, 0.2463, 0.3415], ["Si", 0.752, 0.0048, 0.3403], ["Si", 0.497, 0.7493, 0.3404], ["Si", 0.7465, 0.498, 0.3399], ["Si", 0.125, 0.125, 0.297], ["Si", 0.375, 0.375, 0.297], ["Si", 0.125, 0.625, 0.297], ["Si", 0.375, 0.875, 0.297], ["Si", 0.625, 0.125, 0.297], ["Si", 0.875, 0.375, 0.297], ["Si", 0.625, 0.625, 0.297], ["Si", 0.875, 0.875, 0.297], ["Si", 0.0, 0.0, 0.2546], ["Si", 0.25, 0.25, 0.2546], ["Si", 0.0, 0.5, 0.2546], ["Si", 0.25, 0.75, 0.2546], ["Si", 0.5, 0.0, 0.2546], ["Si", 0.75, 0.25, 0.2546], ["Si", 0.5, 0.5, 0.2546], ["Si", 0.75, 0.75, 0.2546], ["Si", 0.125, 0.375, 0.2121], ["Si", 0.375, 0.125, 0.2121], ["Si", 0.125, 0.875, 0.2121], ["Si", 0.375, 0.625, 0.2121], ["Si", 0.625, 0.375, 0.2121], ["Si", 0.875, 0.125, 0.2121], ["Si", 0.625, 0.875, 0.2121], ["Si", 0.875, 0.625, 0.2121], ["Si", 0.0, 0.25, 0.1697], ["Si", 0.25, 0.0, 0.1697], ["Si", 0.0, 0.75, 0.1697], ["Si", 0.25, 0.5, 0.1697], ["Si", 0.5, 0.25, 0.1697], ["Si", 0.75, 0.0, 0.1697], ["Si", 0.5, 0.75, 0.1697], ["Si", 0.75, 0.5, 0.1697], ["Si", 0.125, 0.125, 0.1273], ["Si", 0.375, 0.375, 0.1273], ["Si", 0.125, 0.625, 0.1273], ["Si", 0.375, 0.875, 0.1273], ["Si", 0.625, 0.125, 0.1273], ["Si", 0.875, 0.375, 0.1273], ["Si", 0.625, 0.625, 0.1273], ["Si", 0.875, 0.875, 0.1273], ["Si", 0.0006, 0.0001, 0.0837], ["Si", 0.2501, 0.2493, 0.0837], ["Si", 0.0023, 0.4965, 0.0849], ["Si", 0.2517, 0.7472, 0.0853], ["Si", 0.4981, 0.0017, 0.0874], ["Si", 0.7513, 0.2527, 0.0834], ["Si", 0.5073, 0.4955, 0.0828], ["Si", 0.7526, 0.7466, 0.084], ["Si", 0.1221, 0.3705, 0.0408], ["Si", 0.3813, 0.1252, 0.0424], ["Si", 0.1245, 0.8693, 0.042], ["Si", 0.3813, 0.6244, 0.0431], ["Si", 0.631, 0.3735, 0.0355], ["Si", 0.8812, 0.1312, 0.0414], ["Si", 0.6231, 0.8792, 0.0467], ["Si", 0.8814, 0.6204, 0.0406], ["Si", 0.9859, 0.2653, 0.9935], ["Si", 0.2703, 0.9805, 0.0039], ["Si", 0.0315, 0.7164, 0.9977], ["Si", 0.2409, 0.511, 0.0036], ["Si", 0.5303, 0.2121, 0.9974], ["Si", 0.7383, 0.0128, 0.0058], ["Si", 0.4823, 0.7781, 0.004], ["Si", 0.7862, 0.4805, 0.9946], ["La", 0.9529, 0.0274, 0.8329], ["Al", 0.953, 0.1252, 0.7253], ["O", 0.8055, 0.9322, 0.9705], ["O", 0.596, 0.1597, 0.5381], ["Al", 0.7293, 0.3229, 0.8489], ["La", 0.9823, 0.9405, 0.5343], ["O", 0.3835, 0.5133, 0.675], ["O", 0.4287, 0.9639, 0.568], ["O", 0.325, 0.5789, 0.802], ["Al", 0.8349, 0.9031, 0.7307], ["O", 0.2334, 0.0273, 0.8817], ["O", 0.2489, 0.0576, 0.6235], ["O", 0.6807, 0.3641, 0.6259], ["O", 0.667, 0.4282, 0.8136], ["O", 0.605, 0.6581, 0.884], ["O", 0.4242, 0.7339, 0.5303], ["La", 0.2651, 0.233, 0.8192], ["Al", 0.9933, 0.9867, 0.6516], ["La", 0.4038, 0.9396, 0.664], ["O", 0.2649, 0.7899, 0.4651], ["O", 0.4548, 0.7556, 0.6209], ["O", 0.3415, 0.134, 0.7007], ["O", 0.311, 0.5774, 0.8908], ["Al", 0.8605, 0.9162, 0.9208], ["Al", 0.4884, 0.2349, 0.9007], ["O", 0.5271, 0.9688, 0.4823], ["Al", 0.4603, 0.2079, 0.7307], ["La", 0.4999, 0.5044, 0.8561], ["O", 0.6101, 0.3334, 0.8856], ["O", 0.9679, 0.4668, 0.5843], ["O", 0.2043, 0.0169, 0.9596], ["O", 0.2027, 0.8861, 0.5481], ["O", 0.8665, 0.4695, 0.6746], ["La", 0.4713, 0.5061, 0.7472], ["La", 0.5784, 0.3662, 0.5585], ["O", 0.5571, 0.7353, 0.9633], ["O", 0.8884, 0.4898, 0.7673], ["O", 0.2117, 0.8957, 0.7199], ["O", 0.8742, 0.3779, 0.8636], ["O", 0.5793, 0.1102, 0.7495], ["O", 0.0981, 0.4311, 0.9002], ["Al", 0.0293, 0.3381, 0.862], ["Al", 0.205, 0.2228, 0.5151], ["La", 0.0253, 0.6079, 0.6359], ["Al", 0.2559, 0.4368, 0.9115], ["O", 0.5767, 0.0259, 0.6438], ["O", 0.8189, 0.2251, 0.5631], ["O", 0.0607, 0.1215, 0.6778], ["O", 0.4349, 0.3586, 0.6152], ["Al", 0.5059, 0.6003, 0.5138], ["O", 0.8795, 0.8681, 0.4348], ["O", 0.3535, 0.3268, 0.8823], ["Al", 0.7409, 0.5562, 0.789], ["Al", 0.2607, 0.9407, 0.8376], ["O", 0.8694, 0.0107, 0.6885], ["O", 0.193, 0.3126, 0.6493], ["Al", 0.7255, 0.1536, 0.7661], ["La", 0.7337, 0.1266, 0.6306], ["O", 0.9674, 0.8206, 0.74], ["O", 0.8208, 0.6502, 0.8285], ["O", 0.887, 0.3758, 0.9791], ["Al", 0.4908, 0.8158, 0.5723], ["O", 0.6977, 0.7625, 0.4696], ["O", 0.109, 0.3751, 0.8149], ["O", 0.1102, 0.6221, 0.4377], ["O", 0.7925, 0.0235, 0.8853], ["O", 0.1091, 0.6343, 0.7049], ["Al", 0.2179, 0.1623, 0.6659], ["Al", 0.2568, 0.4995, 0.5526], ["O", 0.0418, 0.1986, 0.9528], ["O", 0.9294, 0.0354, 0.6053], ["O", 0.2258, 0.5298, 0.6059], ["O", 0.646, 0.8243, 0.5542], ["Al", 0.538, 0.4004, 0.6552], ["O", 0.7571, 0.5613, 0.9515], ["O", 0.0003, 0.7477, 0.9483], ["Al", 0.3003, 0.4253, 0.6377], ["O", 0.4661, 0.2387, 0.9535], ["O", 0.638, 0.1106, 0.9865], ["O", 0.5355, 0.3195, 0.7008], ["O", 0.2939, 0.4408, 0.9634], ["O", 0.4529, 0.7423, 0.7073], ["O", 0.1213, 0.1229, 0.5497], ["O", 0.6819, 0.505, 0.7375], ["Al", 0.7516, 0.1604, 0.5186], ["O", 0.4113, 0.486, 0.5376], ["O", 0.3665, 0.868, 0.9853], ["La", 0.9359, 0.5918, 0.8924], ["Al", 0.2589, 0.652, 0.8457], ["La", 0.0723, 0.571, 0.778], ["Al", 0.2645, 0.7653, 0.518], ["Al", 0.6569, 0.0429, 0.8567], ["O", 0.5175, 0.1021, 0.8721], ["O", 0.0144, 0.956, 0.9059], ["O", 0.843, 0.0384, 0.7642], ["O", 0.8886, 0.7321, 0.539], ["O", 0.7289, 0.1727, 0.8222], ["O", 0.3202, 0.0186, 0.7926], ["O", 0.692, 0.844, 0.7315], ["O", 0.6215, 0.1289, 0.4347], ["La", 0.0181, 0.2684, 0.5924], ["Al", 0.0916, 0.7946, 0.7065], ["O", 0.5987, 0.5559, 0.6566], ["O", 0.0974, 0.6541, 0.8466], ["O", 0.3972, 0.3067, 0.7697], ["O", 0.5271, 0.5497, 0.4639], ["O", 0.9534, 0.4496, 0.4573], ["La", 0.5311, 0.8538, 0.7684], ["Al", 0.6707, 0.8871, 0.5017], ["O", 0.121, 0.9133, 0.8098], ["O", 0.048, 0.836, 0.6545], ["O", 0.3742, 0.3758, 0.4382], ["O", 0.3391, 0.142, 0.5307], ["Al", 0.1105, 0.0921, 0.9169], ["Al", 0.4758, 0.0624, 0.5264], ["Al", 0.4704, 0.653, 0.6627], ["O", 0.6446, 0.5781, 0.5436], ["O", 0.829, 0.2503, 0.7313], ["Al", 0.1798, 0.9852, 0.7634], ["O", 0.7881, 0.7767, 0.9017], ["O", 0.6536, 0.8962, 0.831], ["O", 0.313, 0.8012, 0.8562], ["O", 0.1721, 0.365, 0.5396], ["Al", 0.7491, 0.6924, 0.5634], ["O", 0.1948, 0.2302, 0.4626], ["O", 0.0641, 0.182, 0.868], ["Al", 0.8158, 0.4204, 0.7245], ["Al", 0.6747, 0.6899, 0.932], ["La", 0.2076, 0.824, 0.9246], ["O", 0.7977, 0.6421, 0.6129], ["Al", 0.7482, 0.5136, 0.6402], ["O", 0.6026, 0.662, 0.8], ["Al", 0.2598, 0.0295, 0.568], ["La", 0.9864, 0.5478, 0.5161], ["O", 0.1501, 0.6243, 0.9862], ["O", 0.7617, 0.2634, 0.4769], ["Al", 0.6934, 0.7416, 0.8462], ["O", 0.1857, 0.6277, 0.5293], ["O", 0.0333, 0.0115, 0.4711], ["O", 0.7776, 0.0032, 0.5106], ["O", 0.0783, 0.1133, 0.7614]]}, "definitions": "The barrier for holes is the channel's valence edge less the insulator's, and that for electrons is the insulator's conduction edge less the channel's. By our own rule, the glass's valence edge passes over one filled level for every 20 anions, which in oxides usually puts it 0.2 to 0.7 eV under the highest, and with nitrogen can put it further. Its conduction edge passes over up to as many empty levels that are spread over fewer than ten atoms.", "run_times": ["r²SCAN and HSE06 on the channel's crystal in our DFT code (8 atoms): 26 s on 16 vCPUs (Intel Xeon).", "melt, quench and vibrations of the glass with PET-MAD, 6 runs (110 atoms): 1,191 to 2,491 s each on 4 vCPUs (AMD EPYC, Intel Xeon).", "r²SCAN relaxation of the glass in our DFT code, 6 runs (110 atoms): 117 to 290 s each on 16 vCPUs (AMD EPYC).", "levels of the glass in our DFT code, once with HSE06 and twice with dielectric-dependent PBE0, 6 runs (110 atoms): 220 to 383 s each on 16 vCPUs (AMD EPYC, Intel Xeon).", "melt and quench of the insulator on the channel with PET-MAD, 10 runs (229 atoms): 873 to 1,514 s each on 16 vCPUs (AMD EPYC, Intel Xeon).", "r²SCAN relaxation of the stack in our DFT code, 10 runs (229 atoms): 102 to 176 s each on 16 vCPUs (AMD EPYC, Intel Xeon)."]}